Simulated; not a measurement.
{"formula": "Mg2Pd8Si", "space_group": "Immm", "property": "relaxed structure and formation energy", "method": {"name": "r²SCAN", "program": "dft", "known_error": "On alloys and other crystals with few anions or none in our tests, it missed measured formation enthalpies by 0.05 eV per atom and volumes by 1.5% on average. Its competing phases and elements may have used any of our builds. Put on one zero, their energies agreed within 0.13 meV per atom in nine of ten, but about one magnetic run in fifty ended in another state."}, "notes": ["A learned potential took the relaxation's first steps, and DFT finished it. No distortion of lower symmetry was looked for, except any that an order of spins or orbitals brings, so the crystal may be unstable against one.", "The hull is built from a list of measured and predicted phases of these elements, in the same method. Most of those were relaxed by a learned potential and then loosely by DFT, which in a few left the potential's cell as it was.", "In our tests the cohesive energies of 22 transition metals missed by 0.4 eV per atom on average, and a compound carries its elements' errors in proportion.", "The states at the Fermi level are averaged over about 0.1 eV.", "A label such as Pd1 counts that element's sites, in the structure's order.", "The formation energy is relative to hcp Mg, fcc Pd (ferromagnetic in r²SCAN, unlike the real metal; the moments lower that metal by about 10 meV per Pd atom) and diamond Si.", "Our list of phases has no other structure of this formula, so none was compared."], "structure": {"cell": {"a": 4.44, "b": 5.694, "c": 13.321}, "sites": [["Mg", "4i", 0, 0, 0.1902], ["Pd", "4g", 0, 0.2487, 0], ["Pd", "4j", 0.5, 0, 0.318], ["Pd", "8l", 0, 0.2605, 0.3661], ["Si", "2c", 0.5, 0.5, 0]], "relaxed_in": "r²SCAN", "before_relaxation": {"source": "a calculated one from the Alexandria database", "space_group": "Immm", "cell": {"a": 4.487, "b": 5.751, "c": 13.414}, "sites": [["Mg", "4i", 0, 0, 0.1899], ["Pd", "4g", 0, 0.2484, 0], ["Pd", "4j", 0.5, 0, 0.3183], ["Pd", "8l", 0, 0.2608, 0.3659], ["Si", "2c", 0.5, 0.5, 0]]}}, "values": {"formation_energy_eV_per_atom": -0.505, "energy_above_hull_meV_per_atom": 48, "cohesive_energy_eV_per_atom": 4.22, "band_gap_eV": 0.0, "states_at_fermi_level_per_eV_per_atom": 0.29, "unenhanced_sommerfeld_coefficient_mJ_per_K2_per_mol_of_atoms": 0.69, "density_g_per_cm3": 9.15, "volume_Å3_per_atom": 15.31, "magnetic_order": "none", "dimensions_of_bonding": 3, "is_polar": false, "nearest_neighbours_Å": {"Pd–Si": 2.32, "Mg–Pd": 2.71, "Pd–Pd": 2.73}, "neighbours": {"Mg": "12 Pd at 2.71 to 2.90 Å [anticuboctahedron]", "Pd1": "2 Si at 2.64 Å, 8 Pd at 2.82 to 2.86 Å and 2 Mg at 2.90 Å", "Pd2": "8 Pd (4 at 2.75, 2 at 2.81 and 2 at 2.82 Å) and 4 Mg (2 at 2.80 and 2 at 2.85 Å) [anticuboctahedron]", "Pd3": "1 Si at 2.32 Å, 3 Mg (2 at 2.71 and 1 at 2.77 Å) and 7 Pd at 2.73 to 2.97 Å", "Si": "8 Pd (4 at 2.32 and 4 at 2.64 Å) [cube]"}, "shortest_distances_of_other_pairs_Å": {"Mg–Mg": 3.95}, "lowest_mixture_of_other_formulas": [{"formula": "MgPd5Si", "space_group": "P4/mmm", "share_of_atoms": 0.636, "formation_energy_eV_per_atom": -0.601, "structure_is_from": "Alexandria"}, {"formula": "MgPd3", "space_group": "I4/mmm", "share_of_atoms": 0.364, "formation_energy_eV_per_atom": -0.471, "structure_is_from": "the Materials Project"}], "energy_above_that_mixture_meV_per_atom": 48}, "notes_on_the_results": {"notes": ["No lower state came from starting with parallel spins."]}, "run_times": {"relaxation_and_ground_state": ["The learned potential PET-MAD, first guess at the structure, which DFT may not use (11 atoms): 13 s on 4 vCPUs (Intel Xeon).", "r²SCAN single point, 5 runs (11 atoms): from 13 s (48 k-points, spin-polarised) to 63 s (540 k-points) on 4 vCPUs, summing to 2.2 min.", "r²SCAN relaxation (11 atoms, 240 k-points, 5 steps): 9 s on 16 vCPUs (AMD EPYC).", "r²SCAN single point with band energies (11 atoms, 243 k-points, bands at 235 k-points): 13 s on 16 vCPUs (AMD EPYC).", "Together these used 15 vCPU-minutes."]}}